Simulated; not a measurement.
{"formula": "C10H12Co2N2O10", "space_group": "P2_1/c", "property": "refractive index and optical absorption", "method": {"name": "r²SCAN+rVV10 by independent particles, moved to HSE06's gap, without excitons, local fields, phonons or spin–orbit coupling", "program": "dft", "known_error": "We have no test on magnets, and in our tests on 54 other crystals with direct gaps over 1.2 eV, it missed the refractive index measured below the gap by 3% on average."}, "notes": ["The onsets share the error of HSE06's gap. In our tests on 44 magnetic insulators of 3d metals, HSE06 missed the measured gap, mostly an edge of absorption, by 0.7 eV on average, and was usually too wide.", "The remaining notes are on the crystal's structure and ground state.", "Without a U, the gap in r²SCAN+rVV10 of a compound with moments on an open d shell can be several times too narrow.", "r²SCAN+rVV10 can choose the wrong magnetic order, or give one to a crystal that really has none."], "caution": "Some of these results are doubtful; see the notes after them.", "structure": {"cell": {"a": 6.803, "b": 13.994, "c": 9.857, "beta": 131.42}, "sites": [["N", "4e", 0.0997, 0.071, 0.4595], ["H", "4e", 0.0425, 0.5389, 0.5974], ["H", "4e", 0.2008, 0.089, 0.9057], ["H", "4e", 0.2574, 0.6389, 0.1758], ["H", "4e", 0.4361, 0.5118, 0.1052], ["H", "4e", 0.4267, 0.2105, 0.8058], ["H", "4e", 0.359, 0.7056, 0.4767], ["Co", "4e", 0.2649, 0.1885, 0.4222], ["C", "4e", 0.0481, 0.1049, 0.9109], ["C", "4e", 0.1411, 0.5766, 0.0968], ["C", "4e", 0.1842, 0.1564, 0.0884], ["C", "4e", 0.1556, 0.6647, 0.7547], ["C", "4e", 0.2405, 0.5064, 0.0571], ["O", "4e", 0.0942, 0.7471, 0.771], ["O", "4e", 0.1899, 0.1173, 0.2056], ["O", "4e", 0.2917, 0.2364, 0.1121], ["O", "4e", 0.3781, 0.6281, 0.8709], ["O", "4e", 0.4563, 0.194, 0.9155]], "relaxed_in": "r²SCAN+rVV10", "starting_structure": "a measured one from the Crystallography Open Database"}, "values": {"refractive_index_at_long_wavelengths": 1.66, "electronic_permittivity": 2.74, "refractive_index_at_589_nm": 1.69, "refractive_index_at_589_nm_by_polarisation": {"at 21° from c": 1.64, "at 20° from a": 1.7, "along b": 1.72}, "birefringence_at_long_wavelengths": 0.069, "birefringence_at_589_nm": 0.08, "abbe_number": 25, "onset_of_direct_absorption_at_1_per_μm_eV": 3.52, "onset_above_band_gap_eV": 0.03, "onset_of_direct_absorption_at_10_per_μm_eV": 3.62, "direct_absorption_at_589_nm_per_μm": 0, "efficiency_of_an_ideal_solar_cell_0.5_μm_thick_by_direct_absorption_percent": 1.1}, "ground_state": {"method": "r²SCAN+rVV10", "program": "dft", "energy_above_hull_meV_per_atom": 148, "magnetic_order": "antiferromagnetic"}, "notes_on_the_results": {"notes": ["Every transition is moved up by 1.93 eV, which makes the least direct gap 3.50 eV, as in HSE06. That is also its band gap.", "The transition across r²SCAN+rVV10's least direct gap is forbidden or nearly so: its Kane energy 2|p|²/m is under 0.01 eV. The first transition at that point whose mean Kane energy is 1 eV or more lies 2.71 eV higher.", "Some polarisation reaches 1 per μm at 3.51 eV, and at 3.62 eV all of them do, a spread of 0.11 eV. The first polarisation lies along b and the last at 60° from c, 90° apart.", "Up to 10 eV, the mean ε₂, smoothed by 0.1 eV, has 6 peaks, of which the lowest in energy and the most prominent are 1.3 at 3.8 eV, 2.2 at 6.3 eV, 2.5 at 7.6 eV and 2.8 at 9.4 eV.", "The shift exceeds the gap that it corrects, so the strength of the absorption near the edge is uncertain. Where that absorption is strong, the index is uncertain too, even at long wavelengths. In a magnet one shift for all transitions is crude, and those within an ion's own shell, which colour many such crystals, are missing.", "The remaining notes are on the crystal's structure and ground state.", "Its volume ends 6% smaller than in the measured structure from which it began."]}, "run_times": {"this_property": ["HSE06 single point (144 atoms, 4 k-points, spin-polarised): 2.2 min on 32 vCPUs (AMD EPYC).", "r²SCAN+rVV10 single point with independent-particle optics (144 atoms, 32 k-points, 694 bands, k·p interpolation between the k-points, spin-polarised): 8.9 min on 16 vCPUs (AMD EPYC).", "r²SCAN+rVV10 single point with independent-particle optics (144 atoms, 32 k-points, 1 k-point for the optics, 224 empty bands, spin-polarised): 18 min on 16 vCPUs (AMD EPYC).", "Together these used 8.4 vCPU-hours."]}}